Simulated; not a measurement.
{"formula": "Sr5Ti2N6", "space_group": "P-1", "property": "electric field gradients and quadrupole couplings", "method": {"name": "r²SCAN", "program": "dft", "known_error": "In our tests on 74 crystals, 83 quadrupole couplings of various elements lay typically 10% from the measured ones, and within 25% four times in five, though small ones can be far off."}, "notes": ["The gradients are for atoms at rest. Vzz is the tensor's principal value of largest size. A coupling is the size of eQVzz/h, for the isotope's tabulated quadrupole moment Q (Stone, IAEA, INDC(NDS)-0833, 2021). A site's number counts its element's sites in the structure's order.", "The remaining notes are on the crystal's structure and ground state.", "The gap in r²SCAN is typically 20 to 30% too narrow, by our tests."], "caution": "Some of these results are doubtful; see the notes after them.", "structure": {"cell": {"a": 6.194, "b": 9.22, "c": 9.28, "alpha": 106.29, "beta": 103.01, "gamma": 107.67}, "sites": [["Sr", "2i", 0.0352, 0.2096, 0.0392], ["Sr", "2i", 0.1429, 0.3536, 0.4402], ["Sr", "2i", 0.1862, 0.9339, 0.3969], ["Sr", "2i", 0.1872, 0.4922, 0.8554], ["Sr", "2i", 0.4422, 0.0901, 0.871], ["Ti", "2i", 0.4226, 0.6497, 0.3034], ["Ti", "2i", 0.4582, 0.7422, 0.7044], ["N", "2i", 0.2209, 0.6713, 0.136], ["N", "2i", 0.2396, 0.7654, 0.8127], ["N", "2i", 0.2565, 0.0637, 0.1928], ["N", "2i", 0.2587, 0.1912, 0.65], ["N", "2i", 0.2822, 0.6835, 0.4763], ["N", "2i", 0.4503, 0.4344, 0.262]], "relaxed_in": "r²SCAN", "starting_structure": "a guess, made by putting other elements into another crystal's structure, and relaxing or resizing it with learned potentials"}, "values": {"sites": {"Sr1": {"Vzz_1e21_V_per_m2": 11.0, "asymmetry": 0.88, "isotope": "87Sr", "quadrupole_coupling_size_MHz": 81.3, "highest_NQR_line_MHz": 12.7}, "Sr2": {"Vzz_1e21_V_per_m2": 6.82, "asymmetry": 0.67, "isotope": "87Sr", "quadrupole_coupling_size_MHz": 50.3, "highest_NQR_line_MHz": 8.07}, "Sr3": {"Vzz_1e21_V_per_m2": 7.32, "asymmetry": 0.37, "isotope": "87Sr", "quadrupole_coupling_size_MHz": 54.0, "highest_NQR_line_MHz": 8.89}, "Sr4": {"Vzz_1e21_V_per_m2": 12.9, "asymmetry": 0.96, "isotope": "87Sr", "quadrupole_coupling_size_MHz": 95.1, "highest_NQR_line_MHz": 14.6}, "Sr5": {"Vzz_1e21_V_per_m2": 10.4, "asymmetry": 0.81, "isotope": "87Sr", "quadrupole_coupling_size_MHz": 76.6, "highest_NQR_line_MHz": 12.1}, "Ti1": {"Vzz_1e21_V_per_m2": 3.46, "asymmetry": 0.31, "isotope": "49Ti", "quadrupole_coupling_size_MHz": 20.7, "highest_NQR_line_MHz": 4.39}, "Ti2": {"Vzz_1e21_V_per_m2": -2.84, "asymmetry": 0.17, "isotope": "49Ti", "quadrupole_coupling_size_MHz": 16.9, "highest_NQR_line_MHz": 3.62}, "N1": {"Vzz_1e21_V_per_m2": 2.69, "asymmetry": 0.7, "Vzz_axis": "at 80° to its shortest bond (to Ti)", "isotope": "14N", "quadrupole_coupling_size_MHz": 1.33, "highest_NQR_line_MHz": 1.23}, "N2": {"Vzz_1e21_V_per_m2": -2.35, "asymmetry": 0.2, "Vzz_axis": "towards a neighbouring Ti", "isotope": "14N", "quadrupole_coupling_size_MHz": 1.16, "highest_NQR_line_MHz": 0.931}, "N3": {"Vzz_1e21_V_per_m2": -3.03, "asymmetry": 0.6, "Vzz_axis": "at 14° to its shortest bond (to Ti)", "isotope": "14N", "quadrupole_coupling_size_MHz": 1.5, "highest_NQR_line_MHz": 1.35}, "N4": {"Vzz_1e21_V_per_m2": -3.07, "asymmetry": 0.7, "Vzz_axis": "towards a neighbouring Ti", "isotope": "14N", "quadrupole_coupling_size_MHz": 1.52, "highest_NQR_line_MHz": 1.4}, "N5": {"Vzz_1e21_V_per_m2": -2.71, "asymmetry": 0.75, "Vzz_axis": "at 28° to its shortest bond (to Ti)", "isotope": "14N", "quadrupole_coupling_size_MHz": 1.34, "highest_NQR_line_MHz": 1.25}, "N6": {"Vzz_1e21_V_per_m2": -2.4, "asymmetry": 0.67, "Vzz_axis": "towards a neighbouring Ti", "isotope": "14N", "quadrupole_coupling_size_MHz": 1.19, "highest_NQR_line_MHz": 1.09}}}, "ground_state": {"method": "r²SCAN", "program": "dft", "energy_above_hull_meV_per_atom": 0, "magnetic_order": "none"}, "notes_on_the_results": {"notes": ["By Löwdin's projections, N3's p orbital along the axis of Vzz holds 1.43 electrons, and the two across it 1.38 each on average; N4's p orbital along the axis of Vzz holds 1.43 electrons, and the two across it 1.39 each on average; N5's p orbital along the axis of Vzz holds 1.43 electrons, and the two across it 1.41 each on average. These counts move charge from anions to cations, so they compare only between sites with like neighbours, and to about 0.03 electron. In our tests an imbalance of under 0.2 electron followed the gradient poorly.", "Where the asymmetry is near 1, Vzz's sign and axis say little.", "The remaining notes are on the crystal's structure and ground state.", "Learned potentials relaxed some other structures of this formula and put them higher, and DFT didn't calculate them, so one may still be lower."]}, "run_times": {"this_property": ["r²SCAN single point with electric field gradients (26 atoms, 96 k-points): 16 s on 16 vCPUs (AMD EPYC).", "r²SCAN single point (26 atoms, 96 k-points): 36 s on 16 vCPUs (AMD EPYC).", "Together these used 14 vCPU-minutes."]}}